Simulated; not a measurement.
{"formula": "Sm6NiBr10", "space_group": "P-1", "property": "refractive index and optical absorption", "method": {"name": "r²SCAN+rVV10 by independent particles, moved to HSE06's gap, without excitons, local fields, phonons or spin–orbit coupling", "program": "our DFT code", "known_error": "We have no test with 4f electrons held in the core, and in our tests on 54 other crystals with direct gaps over 1.2 eV, it missed the refractive index measured below the gap by 3% on average."}, "notes": ["The 4f electrons of Sm are held in the core, so every transition from or to them is missing, and the real crystal can absorb light below these onsets.", "The onsets share the error of HSE06's gap. In our tests on eight compounds of Cr, Fe, Co or Ni without moments, HSE06's gap was always wider than the measured one, by 0.5 to 2.3 eV, about as much as it lay above plain r²SCAN's.", "Coordinates of k are in the reciprocal axes of the conventional cell.", "The remaining notes are on the crystal's structure and ground state.", "Sm is calculated as trivalent, with its 4f electrons held in the core, so their moment and levels are left out. Its PAW file is pslibrary's, regenerated with an added f projector that was set by agreement with VASP.", "Sm's empty 4f level may really lie below the conduction band, and narrow the gap. Sm is really divalent in salts such as its diiodide, but is held trivalent here. So this crystal may really lie above a mixture that holds Sm²⁺."], "caution": "Some of these results are doubtful; see the notes after them.", "structure": {"cell": {"a": 7.335, "b": 9.15, "c": 9.173, "alpha": 109.26, "beta": 106.62, "gamma": 97.37}, "sites": [["Sm", "2i", 0.0219, 0.9017, 0.6957], ["Sm", "2i", 0.1228, 0.7497, 0.041], ["Sm", "2i", 0.3694, 0.1838, 0.1421], ["Ni", "1a", 0, 0, 0], ["Br", "2i", 0.0896, 0.8206, 0.3683], ["Br", "2i", 0.196, 0.6354, 0.7272], ["Br", "2i", 0.2695, 0.4632, 0.0833], ["Br", "2i", 0.3772, 0.278, 0.4732], ["Br", "2i", 0.4477, 0.0865, 0.8184]], "relaxed_in": "r²SCAN+rVV10", "starting_structure": "a guess, made by putting other elements into another crystal's structure, and relaxing or resizing it with learned potentials"}, "values": {"refractive_index_at_long_wavelengths": 2.82, "electronic_permittivity": 7.98, "refractive_index_at_589_nm": 1.99, "refractive_index_at_589_nm_by_polarisation": {"nearly perpendicular to the bc plane": 1.81, "at 43° from b": 2.02, "at 23° from c": 2.12}, "birefringence_at_long_wavelengths": 0.229, "birefringence_at_589_nm": 0.31, "abbe_number": null, "onset_of_direct_absorption_at_1_per_μm_eV": 0.72, "onset_above_band_gap_eV": 0.09, "onset_of_direct_absorption_at_10_per_μm_eV": 0.97, "direct_absorption_at_589_nm_per_μm": 1.8, "efficiency_of_an_ideal_solar_cell_0.5_μm_thick_by_direct_absorption_percent": 19.0}, "ground_state": {"method": "r²SCAN+rVV10", "program": "our DFT code", "energy_above_hull_meV_per_atom": 0, "magnetic_order_without_4f_moments": "none"}, "notes_on_the_results": {"notes": ["Every transition is moved up by 0.27 eV, which makes the least direct gap 0.70 eV, as in HSE06. The band gap in HSE06 is 0.62 eV, and without phonons nothing is absorbed between the two.", "The transition across r²SCAN+rVV10's least direct gap, at the zone-boundary point k = (0.5, 0, −0.5), is weak: its Kane energy 2|p|²/m is 0.24 eV, as a mean over polarisations. No transition at that point up to 3.0 eV higher has a mean Kane energy of 1 eV.", "Some polarisation reaches 1 per μm at 0.70 eV, and at 0.87 eV all of them do, a spread of 0.17 eV. The first polarisation lies along b and the last at 8° from a, 78° apart.", "Up to 8 eV, the mean ε₂, smoothed by 0.1 eV, has 5 peaks, of which the lowest in energy and the most prominent are 8.6 at 1.2 eV, 2.1 at 2.5 eV, 4.7 at 4.2 eV and 4.5 at 5.4 eV.", "Light of 589 nm lies above the direct gap, so the index there is the real part of a complex one, which we haven't tested and which can change fast with the wavelength. The mean index rises by 0.3901 from 656 to 486 nm, for an Abbe number of 2.6, which doesn't count, since the crystal absorbs at or near those wavelengths.", "Sunlight (AM1.5G) offers 61.4 mA/cm² above the band gap of 0.62 eV, of which a film 500 nm thick on a mirror, with no reflection at its front, absorbs 58.8 by direct transitions. With only the radiative loss of a perfect absorber with that gap, a film's efficiency would be 19.0%.", "Where absorption is strong near so narrow a direct gap, a small error in that gap changes the index greatly, even at long wavelengths. So the index, the permittivity and any birefringence may be far off.", "The remaining notes are on the crystal's structure and ground state.", "In r²SCAN+rVV10, a gap as narrow as this crystal's is often half the real one, or less."]}, "run_times": {"this_property": ["Our DFT code, HSE06 single point with band energies (17 atoms, 3×3×3 k-mesh, bands at 8 k-points): 6.5 min on 32 vCPUs (Intel Xeon).", "Our DFT code, HSE06 single point (17 atoms, 3×3×3 k-mesh): 2.7 min on 32 vCPUs (Intel Xeon).", "Our DFT code, r²SCAN+rVV10 single point with independent-particle optics (17 atoms, 80 k-points, 206 bands, k·p interpolation between the k-points): 65 s on 16 vCPUs (Intel Xeon).", "Our DFT code, r²SCAN+rVV10 single point with independent-particle optics (17 atoms, 80 k-points, 1 k-point for the optics, 58 empty bands): 58 s on 16 vCPUs (Intel Xeon).", "Together these used 5.4 vCPU-hours."]}}